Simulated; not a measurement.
{"what": "The least recoil energy that knocks Cl off a surface, as in sputtering and in the ion step of plasma atomic layer etching", "surface": "a rearranged form of bare monoclinic HfO₂(001), then modified (added HCl: 1 in the cell, or 0.9 per nm²)", "kick": "It's given to the Cl atom, along the outward normal.", "series": "Other records change the material, its ending, the modifier, its coverage, the kicked atoms or the angle.", "method": "Born–Oppenheimer molecular dynamics in plane-wave PAW DFT, with r²SCAN in VASP, a cutoff of 400 eV and no dipole correction. It has Γ alone, Gaussian smearing of 0.08 eV, whose free energy it follows, and the PAW files Cl, H, Hf_pv and O.", "search": "The kicked atoms are given one common velocity, and the rest start still, at 0 K. Velocity Verlet moves them on VASP's forces, with no thermostat and a time step that keeps each move under about 0.1 Å. As bonds stretch, the electrons are solved again from spin-polarised starts, and a lower state is taken. A trial near the threshold then goes back to about where that state became the lower. The energy that it still gains is added to the outward motion of the kicked atoms and their ligands. A trial ends once the leading atom has turned back, or has come clear, with whatever it carries, by 2.5 Å more than the covalent radii's sum and at least 4 Å, or by 0.8 Å less once it's over the whole slab and pulled by under 0.2 eV/Å. One that does neither in 1.6 ps or 700 steps, or that nears the slab's next image, counts as not leaving. One that is clear counts as leaving if it has energy to spare. That is its kinetic energy along the normal, less the binding that remains and the numerical drift of the total energy, of which a hot molecule, or one with atoms that weren't kicked, is charged only its rise's share. The binding comes from the slab and the fragment calculated apart, each neutral and as it stands. Kicks are tried until one that takes it off and one that doesn't lie within 6%. That assumes that a stronger kick never does less, which can fail where the atom runs into others or can take them with it. Where that seemed likely, a weaker kick was tried too.", "limits": "This is one site and one direction, and counts only the first flight. What leaves is taken to be neutral, and the electrons stay in their lowest state that was found. Their total spin is free to change, which a real flight may be too quick for, and would then cost more. There are no vibrations, which would spread the threshold, and no spin–orbit coupling, which would lower it for a heavy open-shell atom. It isn't the ion energy at which sputtering begins, since an ion passes on only part of its energy, and that has to be turned outwards.", "check_against_measurements": "Three thresholds in r²SCAN were checked against electron-beam damage. A threshold's largest part is the energy to free an atom, which was checked by 24 elements' cohesive energies, without zero-point or spin–orbit terms. In r²SCAN those are a mean of 0.36 eV (6%) off, and the differences between elements 0.51 eV (25%), of which 94% have the right sign. The three thresholds meet the marks that were set beforehand, and those differences miss theirs, of 20%. Neither check has a surface of this sort, so it's unchecked.", "slab": "Hf₃₂ClHO₆₄, over 106 Å². The slab was cut from the bulk crystal, with 4 trilayers, of which the lowest is held. Its back is bare and relaxed. All that, and any count in its name, describes the surface as it was first made. A further search with nothing added, on learned potentials and then in DFT, found a rearranged form, which is the start here. Its energy against the first, in eV a cell, is -0.35 in r²SCAN+rVV10, -0.07 in RPBE and -0.15 in rev-vdW-DF2. Back bonds broken: 2 Hf–O. New ones: 2 Hf–O. A real surface needn't have this form. The modified layer is the lowest, in r²SCAN+rVV10 in our DFT code, of those that learned potentials proposed after 4,850 trial structures. A plasma leaves a layer that is less ordered, and often thicker. Its lattice is r²SCAN+rVV10's, from our DFT code. Its free atoms were relaxed in r²SCAN in VASP, to a largest force of 0.03 eV/Å.", "threshold_in_r²SCAN": {"eV": 6.87, "between_eV": [6.549, 6.909], "found": "where the spare energy vanishes, by interpolation", "the_Cl_leaves_just_above_it_as": "Cl", "ratio_to_the_frozen_removal_energy": 1.16}, "doubts": ["Some of these results are doubtful; see the notes after them."], "the_kicked_atoms": {"about": "In r²SCAN, before the kick. Bonds are judged by distance, up to 1.25 times the covalent radii's sum, but none is counted between a compound's cations, and only one for an H on a non-metal. Bader's charges scatter by about 0.1 e between like atoms.", "kicked_mass_Da": 35.5, "depth_of_the_Cl_under_the_highest_atom_Å": 0.86, "bonds_to_the_rest_Å": {"Cl–Hf": [2.56, 2.74]}, "Bader_charges_e": {"the_kicked_Cl": -0.71, "mean_of_the_atoms_that_hold_it": {"Hf": 2.59}}, "the_slab's_gap_on_these_k_points_eV": 4.29}, "frozen_removal_energy": {"about": "The energy to take the kicked atoms far away with every atom frozen, theirs and the slab's, as single points on the r²SCAN structure. The slab and the free atoms are each neutral, and each the lowest that a few starting spins led to. The other methods start from r²SCAN's electronic states, and only rVV10 has long-range dispersion. Nothing relaxes, so it's more than a desorption energy.", "eV": {"r²SCAN": 5.91, "r²SCAN+rVV10": 6.06, "PBEsol": 5.97, "RPBE": 5.3, "HSE06": 5.78}, "the_methods": "agree that it costs energy", "spread_eV": 0.76, "spread_%_of_r²SCAN's": 12.9, "moments_in_r²SCAN_μB": {"free Cl": 1, "the slab that is left": 1.0}}, "trials_in_r²SCAN": [{"kick_eV": 6.549, "outcome": "Cl comes clear, but would fall back", "after_fs": 109, "steps_calculated": 73, "highest_rise_Å": 4.23, "kinetic_energy_along_the_normal_eV": 1.01, "binding_that_remains_eV": 1.28, "spare_eV": -0.37, "gained_by_changes_of_spin_state_eV": 0.02, "drift_of_the_total_energy_%_of_the_kick": 1.4}, {"kick_eV": 6.909, "outcome": "Cl leaves", "after_fs": 102, "steps_calculated": 68, "highest_rise_Å": 4.25, "kinetic_energy_along_the_normal_eV": 1.39, "binding_that_remains_eV": 1.25, "spare_eV": 0.05, "gained_by_changes_of_spin_state_eV": 0.02, "drift_of_the_total_energy_%_of_the_kick": 1.4}, {"kick_eV": 7.289, "outcome": "Cl leaves", "after_fs": 97, "steps_calculated": 65, "highest_rise_Å": 4.31, "kinetic_energy_along_the_normal_eV": 1.77, "binding_that_remains_eV": 1.21, "spare_eV": 0.47, "gained_by_changes_of_spin_state_eV": 0.02, "drift_of_the_total_energy_%_of_the_kick": 1.3}, {"kick_eV": 8.573, "outcome": "Cl leaves", "after_fs": 84, "steps_calculated": 57, "highest_rise_Å": 4.37, "kinetic_energy_along_the_normal_eV": 3.07, "binding_that_remains_eV": 1.19, "spare_eV": 1.79, "gained_by_changes_of_spin_state_eV": 0.02, "drift_of_the_total_energy_%_of_the_kick": 0.9}], "the_slowest_flight_that_left": {"about": "In r²SCAN, after the kick of 6.909 eV. The rise, the kinetic energy and the pull are along the normal, for the centre of mass of the kicked atoms with any ligands that hung on them, less any that have broken away. Their moment is that within the PAW spheres, which hold only part of it.", "columns": ["fs", "rise_Å", "kinetic_energy_eV", "the_cell's_potential_energy_eV", "pull_back_eV_per_Å", "moment_μB"], "rows": [[8.71, 0.53, 6.46, 0.44, 1.48, 0.0], [17.71, 1.04, 5.56, 1.31, 1.91, 0.0], [26.71, 1.52, 4.66, 2.15, 1.87, 0.0], [37.21, 2.02, 3.76, 2.94, 1.71, 0.0], [49.21, 2.53, 2.97, 3.53, 1.38, 0.0], [62.71, 3.04, 2.34, 4.06, 1.1, 0.0], [77.71, 3.55, 1.83, 4.5, 0.91, 0.0], [94.21, 4.04, 1.49, 4.87, 0.55, 0.25]], "hardest_pull_eV_per_Å": 1.92, "at_a_rise_of_Å": 1.13, "as_Cl_comes_clear": {"angle_from_the_normal_deg": 8, "kinetic_energy_of_its_sideways_motion_eV": 0.03, "kinetic_energy_of_the_slab_eV": 0.57, "largest_move_of_an_atom_of_the_slab_Å": 1.54}}, "least_energy_of_a_particle_that_could_give_the_kick": {"about": "By the kinematics of one elastic head-on collision, from the r²SCAN threshold. They hold only for one direct hit from behind the atom, as by an electron that has crossed a thin foil, and aren't thresholds for a plasma's ions.", "an_ion_eV": {"He": 18.8, "Ne": 7.43, "Ar": 6.89, "Kr": 8.22, "Xe": 10.3}, "an_electron_keV": 101.0}, "tests_of_the_method": {"The frozen removal energy in r²SCAN on a shifted 2×2 mesh": {"eV": 5.94, "difference_eV": 0.03, "difference_%": 0.5}}, "structure": {"about": "In Å, with atoms counted from 0.", "cell": [[10.179, 0.0, 0.0], [0.0, 10.368, 0.0], [0.0, 0.0, 25.1]], "symbols": ["O", "O", "O", "O", "O", "O", "O", "O", "Hf", "Hf", "Hf", "Hf", "Hf", "Hf", "Hf", "Hf", "O", "O", "O", "O", "O", "O", "O", "O", "O", "O", "O", "O", "O", "O", "O", "O", "Hf", "Hf", "Hf", "Hf", "Hf", "Hf", "Hf", "Hf", "O", "O", "O", "O", "O", "O", "O", "O", "O", "O", "O", "O", "O", "O", "O", "O", "Hf", "Hf", "Hf", "Hf", "Hf", "Hf", "Hf", "Hf", "O", "O", "O", "O", "O", "O", "O", "O", "O", "O", "O", "O", "O", "O", "O", "O", "Hf", "Hf", "Hf", "Hf", "Hf", "Hf", "Hf", "Hf", "O", "O", "O", "O", "O", "O", "O", "O", "Cl", "H"], "positions": [[4.043, 3.686, 2.0], [4.043, 8.87, 2.0], [9.132, 3.686, 2.0], [9.132, 8.87, 2.0], [1.29, 1.035, 2.263], [1.29, 6.219, 2.263], [6.38, 1.035, 2.263], [6.38, 6.219, 2.263], [2.806, 4.949, 2.895], [2.806, 10.134, 2.895], [7.896, 4.949, 2.895], [7.896, 10.134, 2.895], [0.106, 2.399, 3.099], [0.106, 7.583, 3.099], [5.196, 2.399, 3.099], [5.196, 7.583, 3.099], [1.55, 3.67, 3.667], [1.55, 8.854, 3.667], [6.64, 3.67, 3.667], [6.64, 8.854, 3.667], [3.633, 1.3, 3.998], [3.633, 6.484, 3.998], [8.723, 1.3, 3.998], [8.723, 6.484, 3.998], [3.913, 3.973, 4.6], [3.924, 9.16, 4.561], [9.0, 3.981, 4.604], [9.008, 9.162, 4.574], [0.869, 1.606, 4.996], [0.861, 6.787, 4.986], [5.959, 1.601, 4.994], [5.96, 6.78, 4.978], [2.46, 2.817, 5.477], [2.482, 7.977, 5.444], [7.544, 2.818, 5.47], [7.569, 7.979, 5.449], [4.742, 0.224, 5.811], [4.753, 5.42, 5.819], [9.838, 0.23, 5.816], [9.838, 5.424, 5.828], [1.217, 4.168, 6.303], [1.231, 9.347, 6.279], [6.314, 4.166, 6.312], [6.314, 9.337, 6.288], [3.173, 1.283, 6.737], [3.176, 6.444, 6.674], [8.275, 1.31, 6.724], [8.282, 6.476, 6.706], [3.553, 3.801, 7.206], [3.621, 9.005, 7.093], [8.646, 3.836, 7.21], [8.702, 9.027, 7.125], [0.426, 0.987, 7.68], [0.48, 6.208, 7.665], [5.51, 0.973, 7.675], [5.578, 6.206, 7.631], [2.073, 4.962, 8.086], [2.083, 10.11, 8.055], [7.123, 4.958, 8.108], [7.155, 10.119, 8.056], [4.26, 2.31, 8.522], [4.444, 7.667, 8.467], [9.385, 2.372, 8.473], [9.503, 7.649, 8.463], [0.693, 3.686, 8.952], [0.902, 8.796, 8.962], [5.77, 3.658, 8.948], [6.031, 8.79, 9.009], [2.639, 1.25, 9.387], [2.954, 6.464, 9.277], [7.798, 1.278, 9.342], [7.983, 6.507, 9.323], [3.059, 3.943, 9.861], [3.347, 9.08, 9.658], [8.136, 3.929, 9.873], [8.366, 9.146, 9.724], [4.992, 1.564, 10.356], [5.351, 6.772, 10.308], [-0.013, 1.581, 10.399], [0.148, 6.867, 10.371], [1.464, 2.915, 10.814], [1.923, 7.845, 10.701], [6.458, 2.852, 10.796], [7.04, 7.822, 10.778], [3.395, 0.315, 11.143], [4.086, 5.398, 10.938], [8.682, 0.435, 11.011], [9.147, 5.373, 10.946], [0.351, 4.219, 11.748], [1.894, 9.496, 11.731], [5.419, 4.177, 11.753], [8.194, 9.137, 12.167], [2.6, 1.87, 12.008], [2.845, 6.521, 11.893], [7.594, 1.693, 11.953], [7.824, 6.396, 11.917], [5.244, -1.08, 12.245], [7.99, 9.119, 13.11]], "held_atoms": [0, 1, 2, 3, 4, 5, 6, 7, 8, 9, 10, 11, 12, 13, 14, 15, 16, 17, 18, 19, 20, 21, 22, 23], "kicked_atoms": [96], "direction_of_the_kick": [0, 0, 1], "moves_of_over_0.2_Å_by_the_end_of_the_trial_at_6.909_eV": {"O 75": [0.16, -0.12, 0.18], "O 77": [-0.05, 0.12, 0.16], "O 91": [-1.24, 0.36, -0.28], "Cl 96": [-0.12, 0.24, 4.25], "H 97": [-1.41, 0.52, -0.34]}}, "notes_on_the_results": {"doubts": ["At 6.549 eV much binding remained where the trajectory stopped, 1.28 eV (20% of the kick). That usually means that the fragment still shares charge with the slab, which r²SCAN exaggerates. Any further loss to the slab is neglected.", "At 6.909 eV much binding remained where the trajectory stopped, 1.25 eV (18% of the kick). That usually means that the fragment still shares charge with the slab, which r²SCAN exaggerates. Any further loss to the slab is neglected."]}, "run_times": ["r²SCAN relaxation in VASP (98 atoms): 577 s on 16 vCPUs (AMD EPYC).", "single point in VASP (r²SCAN), 8 runs (97 to 98 atoms): 141 to 1,322 s each on 16 vCPUs (AMD EPYC, Intel Xeon).", "single points of a free atom or molecule in VASP, in several spin states (r²SCAN) (1 atoms): 31 s on 16 vCPUs (AMD EPYC).", "a leg of a r²SCAN trajectory in VASP, 8 runs (98 atoms): 1,001 to 4,770 s each on 16 vCPUs (AMD EPYC, Intel Xeon).", "single points in VASP (r²SCAN, r²SCAN+rVV10, PBEsol, RPBE), 2 runs (97 to 98 atoms): 309 to 336 s each on 16 vCPUs (AMD EPYC).", "single points of a free atom or molecule in VASP, in several spin states (r²SCAN, r²SCAN+rVV10, PBEsol, RPBE) (1 atoms): 41 s on 16 vCPUs (AMD EPYC).", "r²SCAN single point in VASP, with Bader's charges by critic2 (98 atoms): 173 s on 16 vCPUs (Intel Xeon).", "single points in VASP (r²SCAN, HSE06), 2 runs (97 to 98 atoms): 698 to 1,984 s each on 16 vCPUs (AMD EPYC).", "single points of a free atom or molecule in VASP, in several spin states (r²SCAN, HSE06) (1 atoms): 42 s on 16 vCPUs (Intel Xeon)."]}